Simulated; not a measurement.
{"formula": "CrFe2Rh2", "space_group": "C2/c", "property": "band gap", "method": {"name": "HSE06, without phonons or spin–orbit coupling", "program": "dft", "known_error": "In our tests HSE06 closed several narrow gaps, of up to 0.3 eV, and an optical one of 0.75 eV. A zero can also be false where the real crystal has a lower symmetry."}, "notes": ["The remaining notes are on the crystal's structure and ground state.", "r²SCAN puts the magnetic metals Cr, Fe and Co too low in energy beside many of their compounds, so one that has been made can seem unstable, most of all where that element is among its competing phases.", "r²SCAN can give a metal moments that are too large, or that the real one lacks, and can choose the wrong order."], "values": {"band_gap_eV": 0.0}, "structure": {"cell": {"a": 8.904, "b": 4.655, "c": 6.907, "beta": 112.8}, "sites": [["Cr", "4e", 0, 0.1667, 0.25], ["Fe", "8f", 0.1028, 0.3439, 0.9516], ["Rh", "8f", 0.1945, 0.1628, 0.6501]], "relaxed_in": "r²SCAN", "starting_structure": "a calculated one from the Alexandria database"}, "ground_state": {"method": "r²SCAN", "program": "dft", "energy_above_hull_meV_per_atom": 111, "band_gap_eV": 0.0, "magnetic_order": "ferrimagnetic"}, "notes_on_the_results": {"notes": ["Neither spin has a gap at the Fermi level in HSE06."]}, "run_times": {"this_property": ["HSE06 single point with band energies (10 atoms, 120 k-points, bands at 12 k-points, spin-polarised): 87 s on 16 vCPUs (AMD EPYC).", "HSE06 single point (10 atoms, 120 k-points, spin-polarised): 82 s on 16 vCPUs (AMD EPYC).", "Together these used 45 vCPU-minutes."]}}